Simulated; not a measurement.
{"formula": "Ca2NiC4", "space_group": "Ibam", "property": "band gap", "method": {"name": "HSE06, without phonons or spin–orbit coupling, but for the values that name the coupling", "program": "dft", "known_error": "In our tests on eight compounds of Cr, Fe, Co or Ni without moments, HSE06's gap was always wider than the measured one, by 0.5 to 2.3 eV, about as much as it lay above plain r²SCAN's."}, "notes": ["HSE06's band edges were sought on its k-mesh, at points where the ground state's bands lie at or near their edges, and where its own levels pointed to a narrower gap. So a place that symmetry doesn't fix is usually taken from those bands, and is only rough.", "The change that spin–orbit coupling makes to the gap is from HSE06 made self-consistent with it.", "Coordinates of k are in the reciprocal axes of the conventional cell."], "structure": {"cell": {"a": 7.422, "b": 10.429, "c": 5.068}, "sites": [["Ca", "8j", 0.1736, 0.3575, 0], ["Ni", "4a", 0, 0, 0.25], ["C", "8j", 0.1684, 0.6293, 0], ["C", "8j", 0.17, 0.0859, 0]], "relaxed_in": "r²SCAN", "starting_structure": "a calculated one from the Alexandria database"}, "values": {"band_gap_eV": 0.64, "gap_type": "indirect", "valence_top_at": "near k = (0, 0, 0.54)", "conduction_bottom_at": "near k = (0.36, 0.05, 0.53)", "least_direct_gap_eV": 0.67, "least_direct_gap_at": "near k = (0.36, 0.05, 0.53)", "band_gap_with_spin_orbit_eV": 0.64, "least_direct_gap_with_spin_orbit_eV": 0.67}, "ground_state": {"method": "r²SCAN", "program": "dft", "energy_above_hull_meV_per_atom": 111, "band_gap_eV": 0.1, "magnetic_order": "none"}, "run_times": {"this_property": ["HSE06 single point with band energies, 5 runs (14 atoms): from 21 s (75 k-points, bands at 14 k-points) to 57 s (108 k-points, bands at 20 k-points) on 16 vCPUs, summing to 3.2 min.", "r²SCAN+SOC single point with band energies (14 atoms, 72 k-points, with a search for the band edges over many further k-points): 12 s on 16 vCPUs (Intel Xeon).", "HSE06+SOC single point with band energies, 3 runs (14 atoms, 75 k-points): from 2.8 min (bands at 15 k-points) to 4.4 min (bands at 14 k-points) on 32 vCPUs (Intel Xeon), summing to 10 min.", "Together these used 6.4 vCPU-hours."]}}